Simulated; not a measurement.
{"formula": "MgNiO3", "space_group": "Pnma", "property": "large polarons", "method": {"name": "r²SCAN+U (U = 2.4 eV on Ni), by Fröhlich's model and Feynman's solution of it, from the band masses, the Born charges and the vibrations at Γ", "program": "dft", "known_error": "In our tests on six simple semiconductors and halides, the electrons' coupling lay within 20% of the value that follows from measurements in five (listed by Devreese, arXiv:cond-mat/0004497) and was half of it in CuCl (whose measured phonon we took from memory), and holes, edges of d or f bands and compounds of Pb, Bi or Po weren't tested."}, "notes": ["Masses are in electron masses, at the polar phonons' energy from each band edge, and α is the Fröhlich coupling. The model leaves out short-range forces, which can trap a carrier whatever its α.", "Here k is in the reciprocal vectors of the cell that is given.", "The remaining notes are on the crystal's structure and ground state.", "In a compound of low-spin Fe, Co or Ni without moments, the gap in r²SCAN+U can be too wide as well as too narrow."], "caution": "Some of these results are doubtful; see the notes after them.", "structure": {"cell": {"a": 5.105, "b": 7.073, "c": 4.861}, "sites": [["Mg", "4c", 0.0731, 0.25, 0.4749], ["Ni", "4a", 0, 0, 0], ["O", "4c", 0.4451, 0.25, 0.6305], ["O", "8d", 0.1981, 0.5681, 0.6912]], "relaxed_in": "r²SCAN+U (U = 2.4 eV on Ni)", "starting_structure": "a guess, made by putting other elements into a known structure and scaling its cell"}, "values": {"electron_frohlich_coupling": null, "electron_polaron_binding_meV": null, "electron_polaron_mass_m_e": null, "hole_frohlich_coupling": null, "hole_polaron_binding_meV": null, "hole_polaron_mass_m_e": null, "mean_longitudinal_polar_phonon_meV": null}, "ground_state": {"method": "r²SCAN+U", "program": "dft", "energy_above_hull_meV_per_atom": 172, "magnetic_order": "none"}, "notes_on_the_results": {"notes": ["A vibration at Γ is imaginary, at 45i cm⁻¹, so the crystal would distort. That vibration's kinetic energy is 63% O and 27% Mg.", "ε∞ is 16.30. What follows is for the undistorted crystal, and leaves out any vibration that stays imaginary with the long wave's own field. By the others, 1/ε∞ − 1/ε₀, as a mean over directions, is 0.0307. The longitudinal polar modes that screen most lie between 13 and 86 meV. One mean stands for them only roughly. Of all this, only ε∞ counts as a value.", "Electrons, at the zone-boundary point k = (0.5, 0, 0.5): the conductivity mass is 1.0, and α uses ⟨√m⟩² = 1.1, over 2 bands. Summed over the polar modes, α is 0.63, and with a mean phonon of 39 meV the length √(ħ/2mω) is 9.4 Å. The polaron is bound by 25.0 meV, and its mass is 1.1. By direction and band, the masses run from about 0.67 to 3.2 or more, so one mass stands for them only roughly. None of these numbers for the electrons counts as a value, since the crystal would distort, and since in r²SCAN+U another valley at Γ, or a flat stretch of the band, lies within 0.05 eV of their edge, and the model leaves that out.", "Holes, at a point near k = (0.26, 0, 0.39): the conductivity mass is 3.0, and α uses ⟨√m⟩² = 4.1. Summed over the polar modes, α is 1.15, and with a mean phonon of 41 meV the length √(ħ/2mω) is 4.8 Å. The polaron is bound by 48.0 meV, and its mass is 4.1. With the band's anisotropy, the coupling is taken to add to the polaron's mass as α = 1.67 would in a round band. By direction and band, the masses run from about 1.4 to 15 or more, so one mass stands for them only roughly. So heavy a carrier, with so short a length, may really be a small polaron, which this model doesn't describe. None of these numbers for the holes counts as a value, since the crystal would distort, and since in r²SCAN+U another valley at a point near k = (0.33, 0, 0), or a flat stretch of the band, lies within 0.05 eV of their edge, and the model leaves that out.", "With so narrow a calculated gap, ε∞ and a light band's mass can be far off, and the polarons' values with them.", "The remaining notes are on the crystal's structure and ground state.", "Another structure of this formula, one built by analogy with a form of MgMnO₃, in space group R-3, lies 94 meV per atom below the crystal."]}, "run_times": {"this_property": ["r²SCAN+U DFPT Γ-point phonons, permittivity and Born charges with their ground state (20 atoms, 216 k-points, 512-point k-mesh for the density and further k-points of its own for the field's response): 4.9 min on 16 vCPUs (Intel Xeon).", "r²SCAN+U single point with band energies, 3 runs (20 atoms, 216 k-points): from 5 s (bands at 24 k-points) to 24 s (bands at 196 k-points) on 16 vCPUs, summing to 45 s.", "r²SCAN+U single point with band energies, 4 runs (20 atoms, 216 k-points): from 19 s (bands at 14 k-points) to 22 s (bands at 4 k-points) on 4 vCPUs (Intel Xeon), summing to 85 s.", "Together these used 96 vCPU-minutes."]}}